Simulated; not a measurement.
{"formula": "PbUF6", "space_group": "Cmme", "property": "magnetic ground state among collinear orders", "method": {"name": "r²SCAN+U (U = 1 eV on uranium)", "program": "dft", "known_error": "On oxides and halides of Ce and uranium we have tested it on only two measured magnets, which are too few to give its error."}, "notes": ["The moments are spins alone, and a site's is that within a sphere whose radius is about 0.4 of its atom's shortest bond.", "The values with spin–orbit coupling rest on a further run, with no atom moved and the spins started along c. All the others leave it out. A small change in an actinide's spin doesn't show that the coupling matters little.", "The moments on uranium are the spins alone, without the orbital moment, which opposes the spin and is usually as large or larger. The real moments on uranium, and their order, may be quite different, or they may vanish.", "Without spin–orbit coupling, the gap in r²SCAN+U of a compound of Pb, Bi or Po can be far wider than the real one, as it is in PbTe and Bi₂Te₃.", "With spin–orbit coupling a gap in r²SCAN+U is usually too narrow, so it needn't be nearer the real one than the gap without."], "caution": "Some of these results are doubtful; see the notes after them.", "structure": {"cell": {"a": 8.009, "b": 11.589, "c": 5.544}, "sites": [["Pb", "4g", 0, 0.25, 0.4807], ["U", "4a", 0.25, 0, 0], ["F", "8m", 0, 0.0778, 0.1682], ["F", "16o", 0.1843, 0.1327, 0.7303]], "relaxed_in": "r²SCAN+U (U = 1 eV on uranium)", "starting_structure": "a guess, made by putting other elements into another crystal's structure, and relaxing or resizing it with learned potentials"}, "values": {"magnetic_order": "antiferromagnetic", "kind_of_order_is_decided_in_this_method": false, "net_moment_μB_per_formula_unit": 0.0, "site_moments_μB": {"U": [1.67, -1.67]}, "with_spin_orbit": {"sizes_of_spin_moments_μB": {"U": 1.59}}, "without_it_on_the_same_k_points": {"sizes_of_spin_moments_μB": {"U": 1.67}}, "list_of_orders": [{"order": "spins opposed in all of the U–U pairs at 4.00 Å, all at 5.54 Å and none at 5.79 Å", "energy_meV_per_magnetic_atom": -0.4}, {"order": "the ground state's order (spins opposed in all of the U–U pairs at 4.00 Å, none at 5.54 Å and all at 5.79 Å)", "energy_meV_per_magnetic_atom": -0.4}, {"order": "spins opposed in all of the U–U pairs at 4.00 Å, all at 5.54 Å and all at 5.79 Å", "energy_meV_per_magnetic_atom": -0.4}, {"order": "spins opposed in all of the U–U pairs at 4.00 Å, none at 5.54 Å and none at 5.79 Å", "energy_meV_per_magnetic_atom": -0.3}, {"order": "parallel spins", "energy_meV_per_magnetic_atom": 0}]}, "ground_state": {"method": "r²SCAN+U", "program": "dft", "energy_above_hull_meV_per_atom": 0}, "notes_on_the_results": {"notes": ["By their coarse meshes of k-points, the list's energies can be several meV off.", "The lowest orders that were compared lie within 1 meV per magnetic atom of each other, so in this method the crystal would order only below about 10 K, if at all, unless other pairs of spins couple more strongly.", "The magnetic order is undecided, since the lowest states are too close to rank with confidence. One of them has a net moment of 2.0 μB per formula unit, and the values are for another. Spins are opposed in all of the U–U pairs at 4.00 Å and in none at 5.54 Å. The spins form alternating (110) layers, 3.3 Å apart.", "This is the lowest state found from 11 collinear starts. The list's distances and energies, per U, are from rougher runs with fewer k-points, on the structure relaxed from parallel spins. With the full k-points, and relaxed only where that promised a gain, this state lies 0.4 meV per U below parallel spins. Relaxing this order promised next to no gain, so its structure is the one to which the parallel start relaxed. The order that is lowest in the list has no final run to set against this one, so the pattern of the opposed spins is in doubt. The gap depends on the order: in r²SCAN+U and on the same k-points, another state, with a net moment of 2.0 μB per formula unit, has a gap that is 0.10 eV narrower. The list leaves out further states, from −0.1 up.", "The electrons with a U may settle in several states, and this is the lowest that a search found in this cell. The orbitals with a U have less symmetry than the starting structure, and the atoms were free to follow."]}}